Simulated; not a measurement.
{"formula": "RhSbO4", "space_group": "P2_1/c", "property": "refractive index and optical absorption", "method": {"name": "r²SCAN by independent particles, moved to HSE06's gap, without excitons, local fields, phonons or spin–orbit coupling", "program": "dft"}, "notes": ["The onsets share the error of HSE06's gap. In our tests on 13 compounds of Ru, Rh or Os without moments, to which it gave under 2.3 eV, HSE06's gap was always wider than the measured one, by 0.35 eV on average.", "Coordinates of k are in the reciprocal axes of the conventional cell."], "caution": "Some of these results are doubtful; see the notes after them.", "structure": {"cell": {"a": 5.54, "b": 4.66, "c": 5.605, "beta": 111.96}, "sites": [["Rh", "2a", 0, 0, 0], ["Sb", "2d", 0.5, 0, 0.5], ["O", "4e", 0.1591, 0.1875, 0.3533], ["O", "4e", 0.3518, 0.6943, 0.6587]], "relaxed_in": "r²SCAN", "starting_structure": "a calculated one from the Alexandria database"}, "values": {"refractive_index_at_long_wavelengths": 2.34, "electronic_permittivity": 5.5, "refractive_index_at_589_nm": 2.48, "refractive_index_at_589_nm_by_polarisation": {"at 28° from a": 2.4, "along b": 2.43, "at 50° from c": 2.6}, "birefringence_at_long_wavelengths": 0.189, "birefringence_at_589_nm": 0.203, "abbe_number": null, "onset_of_direct_absorption_at_1_per_μm_eV": 2.55, "onset_above_band_gap_eV": 0.14, "onset_of_direct_absorption_at_10_per_μm_eV": 3.53, "direct_absorption_at_589_nm_per_μm": 0, "efficiency_of_an_ideal_solar_cell_0.5_μm_thick_by_direct_absorption_percent": 10.6}, "ground_state": {"method": "r²SCAN", "program": "dft", "energy_above_hull_meV_per_atom": 5, "magnetic_order": "none"}, "notes_on_the_results": {"notes": ["The shift to HSE06's gap, of 1.43 eV, is probably set by d or f levels. It would then be false for the other transitions, and this spectrum far from the real one.", "Every transition is moved up by 1.43 eV, which makes the least direct gap 2.49 eV, as in HSE06. The band gap in HSE06 is 2.41 eV, and without phonons nothing is absorbed between the two.", "The transition across r²SCAN's least direct gap, at a point near k = (0.37, 0.23, −0.19), is weak: its Kane energy 2|p|²/m is 0.02 eV, as a mean over polarisations. No transition at that point up to 3.0 eV higher has a mean Kane energy of 1 eV.", "Some polarisation reaches 1 per μm at 2.50 eV, and at 2.79 eV all of them do, a spread of 0.29 eV. The first polarisation lies along b and the last at 31° from c, 90° apart.", "Up to 9 eV, the mean ε₂, smoothed by 0.1 eV, has peaks of 3.9 at 4.1 eV, 6.9 at 6.4 eV and 7.7 at 7.3 eV.", "The mean index rises by 0.1748 from 656 to 486 nm, for an Abbe number of 8.5, which doesn't count, since the crystal absorbs at or near those wavelengths.", "Sunlight (AM1.5G) offers 7.4 mA/cm² above the band gap of 2.41 eV, of which a film 500 nm thick on a mirror, with no reflection at its front, absorbs 5.5 by direct transitions. With only the radiative loss of a perfect absorber with that gap, a film's efficiency would be 10.6%. That is as uncertain as the absorption near the edge.", "The shift exceeds the gap that it corrects, so the strength of the absorption near the edge is uncertain. If p, d or f levels of Sb form a band edge, spin–orbit coupling mixes them, which can brighten a weak or forbidden transition, though not one that parity forbids, and can shrink the spread between polarisations.", "The remaining notes are on the crystal's structure and ground state.", "The crystal lies 5 meV per atom above another structure of this formula, one from the Materials Project in space group I4_1md.", "In our tests on compounds of Rh, Ir, Pd, Pt or Au with oxygen or a halogen, so narrow a gap in r²SCAN was typically 45 to 65% narrower than HSE06's, which may itself be too wide."], "on_the_method": {"known_error": "In our test on pyrite, in which so large a shift was set by d levels, this method put the edge of absorption over 1 eV too high."}}, "run_times": {"this_property": ["HSE06 single point with band energies (12 atoms, 126 k-points, bands at 7 k-points): 20 s on 16 vCPUs (AMD EPYC).", "r²SCAN single point with independent-particle optics (12 atoms, 240 k-points, 120-point k-mesh for the optics, 98 bands, k·p interpolation between the k-points): 52 s on 4 vCPUs (AMD EPYC).", "r²SCAN single point with independent-particle optics (12 atoms, 240 k-points, 1 k-point for the optics, 26 empty bands): 24 s on 4 vCPUs (AMD EPYC).", "Together these used 10 vCPU-minutes."]}}